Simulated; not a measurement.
{"formula": "RuP4", "space_group": "P-1", "property": "point defect", "of": {"defect": "Ge on P's site", "site": ["P", "2i", 0.2059, 0.7042, 0.8759]}, "method": {"name": "DD-RSH-CAM supercell at one k-point, with the atoms held where r²SCAN left them after a search in PBEsol, and corrected for its size", "program": "VASP 6.6.1, with our DFT code for the band gap and the permittivities, and pydefect 0.10.1 for the correction", "known_error": "Four deep acceptors' levels were 0.4 to 1.2 eV deeper than measured."}, "notes": ["Charges from +1 to −1 were calculated, in a supercell of 75 atoms whose images lie 10.2 Å apart. There, at one mean-value k-point, away from Γ, VASP relaxed ten defect structures with PBEsol, and then, with r²SCAN, the best at each charge that the defect held. A relaxation stops, often at its first step in the second functional, once it is predicted to gain under 4 meV more in the first or 8 meV in the second, and that gain is counted. One that runs out of steps may have up to 50 meV left. The size correction (after Kumagai and Oba) uses a static permittivity of 17.8 to 19.6 by axis. Of three sites it is on the one that is lowest at a charge of −1, by 0.06 and 0.31 eV in PBEsol. Its other charges were started only there, and on another site its levels may differ. Of the six sites that P has, only three were calculated.", "VASP then ran DD-RSH-CAM on three of the defect's structures and on the perfect cell, with the atoms held. Those are the states that were stable in r²SCAN or might become so, and the hybrid hasn't tested any other charge. The valence-band top is the perfect cell's highest level, moved by r²SCAN's step from its k-point to the true top, and the gap of 1.8 eV is DD-RSH-CAM's by our DFT code. DD-RSH-CAM's share of exact exchange falls from 100% at short range to 6% at long range, which is the inverse of the crystal's electronic permittivity, and is half way between at 0.3 Å. Where a band edge is made of d levels whose shell isn't full, DD-RSH-CAM's gap can be far too wide: by 1 to 3 eV in the monoxides from MnO to NiO (Liu et al., 2020, J. Phys.: Condens. Matter 32, 015502). In our tests it is 0.7 eV too wide in TiO₂, whose shell is empty, and in LiCoO₂, whose cobalt has no moment, it is 6.5 eV where HSE06 gives 4.2.", "This method has missed carriers that trap themselves on low-spin Co in its oxides, so it may miss one on Ru here, and a level near a band edge may in truth be deeper.", "Only the nearest neighbours are listed, so longer bonds may be left out.", "The remaining notes are on the crystal's structure and ground state.", "The gap in r²SCAN is typically 20 to 30% too narrow, by our tests."], "caution": "Some of these results are doubtful; see the notes after them.", "values": {"host_band_gap_eV": 1.78, "stable_charges": [0, -1], "further_charges_may_be_stable": true, "transition_levels": [{"charges": "0/-1", "above_valence_band_eV": null, "below_conduction_band_eV": null}]}, "structure": {"cell": {"a": 4.732, "b": 7.17, "c": 7.548, "alpha": 111.1, "beta": 90.37, "gamma": 100.52}, "sites": [["Ru", "1a", 0, 0, 0], ["Ru", "2i", 0.0587, 0.6265, 0.3291], ["P", "2i", 0.1787, 0.1616, 0.7849], ["P", "2i", 0.2059, 0.7042, 0.8759], ["P", "2i", 0.273, 0.4272, 0.4508], ["P", "2i", 0.3409, 0.914, 0.5625], ["P", "2i", 0.3912, 0.1691, 0.2316], ["P", "2i", 0.4016, 0.6317, 0.0993]], "relaxed_in": "r²SCAN", "starting_structure": "a measured one from the Crystallography Open Database"}, "ground_state": {"method": "r²SCAN", "program": "our DFT code", "energy_above_hull_meV_per_atom": 0, "magnetic_order": "none"}, "notes_on_the_results": {"notes": ["A carrier is widely spread in the hybrid. In so small a cell its exchange with itself and the size correction then make its level too deep, so that isn't settled. In our tests such acceptors came out 0.15 to 0.35 eV deeper than measured.", "A charge of +1 isn't counted, since its last carriers are probably the band's own, which only so small a cell holds near the defect.", "As the Fermi level rises through the gap, the defect's charge seems to go from +1 to 0, then −1. (+1/0) isn't settled, and came out 0.11 eV above the valence-band top and 1.66 eV below the conduction-band bottom. (0/−1) isn't settled, and came out 0.31 eV above the valence-band top and 1.46 eV below the conduction-band bottom.", "Counting from the valence-band top, the study from r²SCAN's energies, in HSE06's gap of 1.9 eV, has (0/−1) at 0.18 eV. That puts (0/−1) 1.75 eV below HSE06's conduction-band bottom.", "At a charge of −1, it has 2 P at 2.28 to 2.36 Å and 2 Ru at 2.45 to 2.48 Å, where P had 2 P at 2.18 to 2.24 Å and 2 Ru at 2.38 to 2.42 Å. At a charge of 0, with one unpaired electron and 45% of the atoms' spin on two Ru, it has 2 P at 2.34 Å and 2 Ru at 2.42 to 2.49 Å, where P had 2 P at 2.18 to 2.24 Å and 2 Ru at 2.38 to 2.42 Å. At a charge of +1, it has 2 P at 2.34 to 2.38 Å and 2 Ru at 2.37 to 2.48 Å, where P had 2 P at 2.18 to 2.24 Å and 2 Ru at 2.38 to 2.42 Å.", "At a charge of +1 and 0 a carrier has a wide orbital, which in so small a cell gains up to 0.12 eV too much by exchange with itself, so it may be bound that much less."]}, "run_times": {"this_property": ["Our DFT code, r²SCAN DFPT permittivity and Born charges with their ground state (15 atoms, 72 k-points, 240-point k-mesh for the density and further k-points of its own for the field's response): 1.9 min on 16 vCPUs (AMD EPYC).", "Our DFT code, RPA@r²SCAN dielectric matrix at one q-point with its ground state (15 atoms, 2 k-points, 977 empty bands, 150 eV screening cutoff): 16 s on 16 vCPUs (Intel Xeon).", "Our DFT code, DD-RSH-CAM single point (15 atoms, 72 k-points): 3.5 min on 16 vCPUs (Intel Xeon).", "Our DFT code, DD-RSH-CAM's screened stand-in single point with band energies (15 atoms, 72 k-points, bands at 8 k-points): 5.4 min on 16 vCPUs (AMD EPYC).", "Our DFT code, r²SCAN single point (15 atoms, 45 k-points): 9 s on 4 vCPUs (AMD EPYC).", "Our DFT code, HSE06 single point with band energies (15 atoms, 72 k-points, bands at 8 k-points): 4.9 min on 16 vCPUs (AMD EPYC).", "Our DFT code, r²SCAN single point with band energies (15 atoms, 96 k-points, bands at 4 k-points): 10 s on 16 vCPUs (Intel Xeon).", "Our DFT code, r²SCAN DFPT Γ-point phonons, permittivity and Born charges with their ground state (15 atoms, 72 k-points, 240-point k-mesh for the density and further k-points of its own for the field's response): 2.2 min on 16 vCPUs (AMD EPYC).", "pydefect, finite-size charge corrections, 12 runs: 2 to 4 s each on 4 vCPUs (AMD EPYC), summing to 34 s.", "Its runs, timed or not, include those on the perfect crystal, and the semilocal search for the defect's structures."]}}